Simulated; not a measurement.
{"formula": "La3MoO6", "space_group": "R-3", "property": "surface energy and band edges", "of": {"face": "(1 0 -1 1)", "termination": "half a plane of Mo, with O at 0.43 Å beneath it as cut"}, "method": {"name": "r²SCAN+U (U = 2.7 eV on Mo) on a slab", "program": "dft", "known_error": "Magnets with a gap are untested, and on ten faces of other crystals ionisation energies were on average 0.8 eV too low in r²SCAN and 0.4 eV off in HSE06, and up to 1.7 and 1.1 too low. No slab in those tests had a U."}, "notes": ["The slab was started in the crystal's magnetic order, and no other was tried at the face.", "The band edges are the crystal's own, and leave out the face's states in the gap.", "The moments are sizes, for each element's outermost atoms, however deep those lie. Each is within a sphere whose radius is about 0.4 of its atom's shortest bond, so a change in that bond at the face changes the value by that alone.", "The cut leaves half of one plane on each side, and a face that ends in a whole plane can have very different values.", "The cut breaks 12.5 La–O (2.37 to 2.46 Å) and 6.3 Mo–O (2.20 Å) bonds per nm², for the two new faces together.", "With a U, the d or f electrons at a face may have several states, and no other was sought.", "The slab is bare and stoichiometric. A learned potential (PET-OMat) chose its cut and starting positions, from which r²SCAN+U relaxed it, with its middle held. A reconstruction may have been missed.", "The remaining notes are on the crystal's structure and ground state.", "The gap in r²SCAN+U may be too narrow, but a U on Mo or W can also open a gap in a crystal that is really a metal.", "r²SCAN+U can choose the wrong magnetic order, or give one to a crystal that really has none."], "caution": "Some of these results are doubtful; see the notes after them.", "structure": {"cell": {"a": 10.1, "c": 11.221}, "sites": [["La", "18f", 0.0417, 0.2668, 0.2], ["Mo", "3a", 0, 0, 0], ["Mo", "3b", 0, 0, 0.5], ["O", "18f", 0.0279, 0.1851, 0.888], ["O", "18f", 0.0325, 0.2049, 0.405]], "relaxed_in": "r²SCAN+U (U = 2.7 eV on Mo)", "starting_structure": "a calculated one from the Alexandria database", "slab": {"atoms": 120, "thickness_A": 20.7, "surface_cell": {"a": 9.48, "b": 10.1, "gamma": 90.0}}}, "values": {"surface_energy_J_per_m2": 1.43, "ionisation_energy_eV": 3.76, "electron_affinity_eV": 0.82, "gap_at_face_eV": 1.58, "filled_surface_states_above_valence_top_eV": 0.15, "empty_surface_states_below_conduction_bottom_eV": 1.22, "tensile_surface_stress_averaged_over_directions_N_per_m": -0.9, "outer_atoms_move_out_from_slab_middle_A": {"Mo": -0.41}, "moment_within_spheres_of_topmost_atoms_μB": {"Mo": 1.25}, "their_moment_within_spheres_in_the_crystal_μB": {"Mo": 1.86}}, "ground_state": {"method": "r²SCAN+U", "program": "dft", "energy_above_hull_meV_per_atom": 45, "magnetic_order": "antiferromagnetic", "kind_of_order_is_decided_in_this_method": false}, "notes_on_the_results": {"notes": ["A calculation of the band edges in HSE06 failed.", "Another cut of this face, which the learned potential puts about as low or lower, wasn't calculated to the end or failed a check.", "The remaining notes are on the crystal's structure and ground state.", "The magnetic order is undecided, since the lowest states are too close to rank with confidence."]}, "run_times": {"this_property": ["The learned potential PET-OMat, first guess at the structure, which DFT may not use (40 atoms): 13 s on 4 vCPUs (AMD EPYC).", "The learned potential PET-OMat, screening and relaxations of candidate slabs, 4 runs: from 78 s (at most 96 atoms, 1 face) to 11 min (at most 200 atoms, 9 faces) on 16 vCPUs (AMD EPYC), summing to 19 min.", "r²SCAN+U relaxation in a fixed cell, 4 runs (spin-polarised, cell with vacuum): from 2.7 min (80 atoms, 4 k-points, 8 steps) to 9.1 min (80 atoms, 6 k-points, 6 steps) on 16 vCPUs (AMD EPYC), summing to 27 min.", "r²SCAN+U relaxation in a fixed cell, 2 runs (spin-polarised, cell with vacuum): 7.5 min (200 atoms, 3 k-points, 6 steps) and 12 min (120 atoms, 12 k-points, 8 steps) on 32 vCPUs (AMD EPYC).", "r²SCAN+U single point, 15 runs (spin-polarised): from 25 s (40 atoms, 24 k-points) to 12 min (120 atoms, 15 k-points, cell with vacuum) on 16 vCPUs, summing to 66 min.", "r²SCAN+U single point (40 atoms, 18 k-points, spin-polarised): 25 s on 4 vCPUs (Intel Xeon 6975P-C).", "r²SCAN+U single point, 2 runs (120 atoms, 36 k-points, spin-polarised, cell with vacuum): 11 to 17 min each on 32 vCPUs.", "r²SCAN+U single point (40 atoms, 60 k-points, spin-polarised): 4 s on one H100 GPU.", "r²SCAN+U single point with band energies, 4 runs (spin-polarised): from 16 s (40 atoms, 12 k-points, bands at 1 k-point) to 21 min (120 atoms, 15 k-points, bands at 17 k-points, cell with vacuum) on 16 vCPUs (AMD EPYC), summing to 50 min.", "HSE06 single point with band energies (40 atoms, 12 k-points, bands at 4 k-points, spin-polarised): 77 s on 32 vCPUs (AMD EPYC).", "PBEsol+U single point (40 atoms, 6 k-points, spin-polarised): 12 s on 4 vCPUs (Intel Xeon 6975P-C).", "HSE06 single point, 3 runs (spin-polarised): from 11 min (40 atoms, 12 k-points) to 2.7 h (80 atoms, 6 k-points, cell with vacuum) on 32 vCPUs, summing to 5.0 h.", "HSE06 single point, with its SCF unconverged, 2 runs (80 atoms, 4 k-points, spin-polarised, cell with vacuum): 36 min to 1.9 h each on 32 vCPUs (AMD EPYC).", "Together these used 309 vCPU-hours and 4 s of an H100.", "These runs were for 5 cuts of its faces together."]}}